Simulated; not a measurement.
{"formula": "InGaO3", "space_group": "R-3", "property": "core-level shift in X-ray photoemission", "of": {"line": "O 1s", "reference": "IrO₂, in space group 136"}, "method": {"name": "r²SCAN without spin–orbit coupling, with a core electron taken out of one atom in a supercell of 80 atoms, and the valence electrons relaxed (ΔSCF). Our own script subtracts the reference crystal's result", "program": "VASP 6.6.1, with our DFT code and pydefect 0.10.1 for a charged supercell's images", "known_error": "In our tests on 16 lines of oxides with a gap, 11 shifts were 0.4 to 1.5 eV above the measured ones, by 1.1 on average, and the others, which were Ti's and those of the narrow-gap Bi₂O₂Se, were up to 0.8 below them."}, "notes": ["The hole leaves the supercell charged. The screening part includes a correction of +0.50 eV for its periodic images, with the electrons' permittivity of 4.2 to 4.3 that our DFT code gives in r²SCAN.", "Counted from the valence band's top, as the known error's measurements of such crystals are too, a shift tells as much of that top as of the atom's charge. Counted from the Fermi level, as most spectra are, the line would lie higher by up to that top's real distance from the conduction band. The top is r²SCAN's, whose error differs between kinds of state, so a small shift between two crystals with unlike tops may be the functional's.", "A positive shift is a higher binding energy than the reference's. The initial-state part is from the level's depth in the ground state, and the screening part is positive where the hole is screened less well than in the reference. Satellites, vibrations and surfaces are left out.", "The level's depth is from the crystal's own cell, and the screening part from two runs of the supercell with the same settings, with the hole and without. There the hole's atom is a species of its own, and the others may have softer PAW files.", "The reference was calculated at its measured structure.", "The remaining notes are on the crystal's structure and ground state.", "The gap of an oxide of Zn, Cd, In or tetravalent Sn in r²SCAN is often half the real one."], "structure": {"cell": {"a": 5.226, "c": 14.113}, "sites": [["In", "6c", 0, 0, 0.1382], ["Ga", "6c", 0, 0, 0.3504], ["O", "18f", 0.0223, 0.3797, 0.9216]], "relaxed_in": "r²SCAN", "starting_structure": "a calculated one from the Alexandria database"}, "values": {"binding_energy_from_the_valence_band_top_eV": 527.96, "binding_energy_shift_eV": -2.04, "initial_state_part_eV": -3.52, "screening_part_eV": 1.48, "counted_from": "the valence band's top", "reference_counted_from": "the Fermi level"}, "ground_state": {"method": "r²SCAN", "program": "our DFT code", "energy_above_hull_meV_per_atom": 44, "magnetic_order": "none"}, "notes_on_the_results": {"notes": ["The remaining notes are on the crystal's structure and ground state.", "The crystal lies 44 meV per atom above another structure of this formula, a measured one (COD 4031807) in space group P6_3/mmc."]}, "run_times": {"this_property": ["Our DFT code, r²SCAN DFPT permittivity and Born charges with their ground state (10 atoms, 196 k-points, further k-points of its own for the field's response): 18 s on 16 vCPUs (AMD EPYC).", "pydefect, image-charge correction: 3 s on 4 vCPUs (AMD EPYC).", "Its runs, timed or not, include those on its reference."]}}